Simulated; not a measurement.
{"formula": "LiSr2Pt4Ge3", "space_group": "P-4m2", "property": "Bader charges", "method": {"name": "r²SCAN, with Bader's analysis of the density", "program": "our DFT code", "known_error": "In our tests on over 100 crystals, our DFT code's and VASP's mean charges of an element differed by 0.01 e in the median, and by about 0.3 e at most, in perchlorates, where our DFT code's match a calculation with all the electrons."}, "notes": ["Sites are numbered by element in the order of the structure's list, and are given only where an element's atoms differ by 0.05 e or more.", "A Bader charge is not an oxidation state: in a salt it's usually smaller, and in an alloy it also counts how the atoms share the space.", "Our own script averages the atoms' charges, and gives any maximum of the density on a bond between two like atoms of a non-metal or metalloid to those atoms.", "Electrons between the atoms, as in an electride, count as an atom's unless the density has a maximum there.", "The values leave out spin–orbit coupling."], "structure": {"cell": {"a": 4.322, "c": 10.372}, "sites": [["Li", "1a", 0, 0, 0], ["Sr", "2g", 0, 0.5, 0.2459], ["Pt", "1c", 0.5, 0.5, 0.5], ["Pt", "1d", 0, 0, 0.5], ["Pt", "2g", 0, 0.5, 0.8687], ["Ge", "1b", 0.5, 0.5, 0], ["Ge", "2g", 0, 0.5, 0.6275]], "relaxed_in": "r²SCAN", "starting_structure": "a calculated one from the Alexandria database"}, "values": {"mean_charges_e": {"Li": 0.85, "Sr": 1.43, "Pt": -1.11, "Ge": 0.24}, "charges_of_unlike_sites_e": {"Pt1": -0.83, "Pt2": -0.85, "Pt3": -1.38, "Ge1": 0.08, "Ge2": 0.33}, "mean_basin_volumes_Å3": {"Li": 3.3, "Sr": 17.7, "Pt": 26.1, "Ge": 16.9}}, "ground_state": {"method": "r²SCAN", "program": "our DFT code", "energy_above_hull_meV_per_atom": 0, "magnetic_order": "none"}, "run_times": {"this_property": ["Our DFT code, r²SCAN single point with Bader charges (10 atoms, 432 k-points): 47 s on 4 vCPUs (Intel Xeon)."]}}